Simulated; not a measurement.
{"formula": "AuF2", "space_group": "I4/mcm", "property": "Bader charges", "method": {"name": "r²SCAN, with Bader's analysis of the density", "program": "our DFT code", "known_error": "In our tests on over 100 crystals, our DFT code's and VASP's mean charges of an element differed by 0.01 e in the median, and by about 0.3 e at most, in perchlorates, where our DFT code's match a calculation with all the electrons."}, "notes": ["Sites are numbered by element in the order of the structure's list, and are given only where an element's atoms differ by 0.05 e or more.", "A Bader charge is not an oxidation state: in a salt it's usually smaller, and in an alloy it also counts how the atoms share the space.", "Our own script averages the atoms' charges, and gives any maximum of the density on a bond between two like atoms of a non-metal or metalloid to those atoms.", "The values leave out spin–orbit coupling.", "The remaining notes are on the crystal's structure and ground state.", "With spin–orbit coupling a gap in r²SCAN is usually too narrow, so it needn't be nearer the real one than the gap without."], "caution": "The crystal's structure or ground state is in some doubt; see the notes after the results.", "values": {"mean_charges_e": {"Au": 1.18, "F": -0.59}, "charges_of_unlike_sites_e": {"Au1": 0.88, "Au2": 1.48}, "mean_basin_volumes_Å3": {"Au": 19.2, "F": 12.9}}, "structure": {"cell": {"a": 5.772, "c": 10.835}, "sites": [["Au", "4a", 0, 0, 0.25], ["Au", "4d", 0, 0.5, 0], ["F", "16l", 0.1706, 0.6706, 0.1276]], "relaxed_in": "r²SCAN", "starting_structure": "a calculated one from the Alexandria database"}, "ground_state": {"method": "r²SCAN", "program": "our DFT code", "energy_above_hull_meV_per_atom": 82, "magnetic_order": "none"}, "notes_on_the_results": {"notes": ["The remaining notes are on the crystal's structure and ground state.", "Another structure of this formula, one built by analogy with a form of AgF₂, in space group Cmce, lies 20 meV per atom below the crystal.", "In our tests on compounds of Rh, Ir, Pd, Pt or Au with oxygen or a halogen, so narrow a gap in r²SCAN was typically 45 to 65% narrower than HSE06's, which may itself be too wide."]}, "run_times": {"this_property": ["Our DFT code, r²SCAN single point with Bader charges (12 atoms, 200 k-points): 9 s on 4 vCPUs (AMD EPYC)."]}}